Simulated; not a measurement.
{"formula": "C18H16O6", "space_group": "P-1", "property": "effective masses", "method": {"name": "r²SCAN+rVV10 without spin–orbit coupling or phonons, as the bare bands' conductivity masses, averaged over each edge's carriers at 300 K", "program": "The DFT code and BoltzTraP2 26.3.1"}, "notes": ["A carrier's mass is the harmonic mean over directions.", "The distance to the next band is the least at one k-point, among the states within 0.1 eV of the edge.", "Values are capped at 50 mₑ. A heavier mass is only rough, and the interpolation's noise can make it far too light.", "Coordinates of k are in the reciprocal axes of the conventional cell."], "caution": "The crystal's structure or ground state is in some doubt; see the notes after the results.", "structure": {"cell": {"a": 4.586, "b": 8.363, "c": 9.593, "alpha": 94.07, "beta": 90.09, "gamma": 98.44}, "sites": [["C", "2i", 0.0099, 0.3216, 0.2291], ["C", "2i", 0.0492, 0.485, 0.286], ["C", "2i", 0.107, 0.4051, 0.7706], ["C", "2i", 0.1658, 0.0637, 0.2276], ["C", "2i", 0.1836, 0.7262, 0.882], ["C", "2i", 0.3022, 0.4535, 0.8825], ["C", "2i", 0.3091, 0.6853, 0.4449], ["C", "2i", 0.3404, 0.6144, 0.9386], ["C", "2i", 0.461, 0.3321, 0.9411], ["H", "2i", 0.0547, 1.0057, 0.7673], ["H", "2i", 0.078, 0.2796, 0.7309], ["H", "2i", 0.1096, 0.7289, 0.4848], ["H", "2i", 0.2355, 0.066, 0.1189], ["H", "2i", 0.2161, 0.8497, 0.9276], ["H", "2i", 0.3234, 0.0096, 0.2868], ["H", "2i", 0.4038, 0.7595, 0.362], ["H", "2i", 0.4684, 0.6869, 0.5291], ["O", "2i", 0.1737, 0.2247, 0.2901], ["O", "2i", 0.2443, 0.5196, 0.3922], ["O", "2i", 0.4292, 0.1906, 0.8908]], "relaxed_in": "r²SCAN+rVV10", "starting_structure": "a measured one from the Crystallography Open Database"}, "values": {"electron_mass_mₑ": 4.6, "electron_masses_by_direction_mₑ": {"at 2° from a": 1.8, "at 5° from the normal to the ac plane": 13, "at 2° from the normal to the ab plane": 48}, "electron_density_of_states_mass_mₑ": 5.1, "effective_density_of_conduction_states_at_300_K_per_cm3": 2.9e+20, "conduction_bottom_at": "zone-boundary point k = (0, 0, 0.5)", "distance_to_the_next_conduction_band_eV": 1.69, "hole_mass_mₑ": 5.1, "hole_masses_by_direction_mₑ": {"at 20° from a": 2.1, "at 5° from [10−1]": 9.1, "normal to the ac plane": "over 50"}, "hole_density_of_states_mass_mₑ": 7.1, "effective_density_of_valence_states_at_300_K_per_cm3": 4.7e+20, "valence_top_at": "zone-boundary point k = (0.5, −0.5, 0.5)", "distance_to_the_next_valence_band_eV": 0.32}, "ground_state": {"method": "r²SCAN+rVV10", "program": "dft", "energy_above_hull_meV_per_atom": 246, "magnetic_order": "none"}, "notes_on_the_results": {"notes": ["Holes, whose edge lies at the zone-boundary point k = (0.5, −0.5, 0.5): 2.09 mₑ at 20° from a, 9.13 at 5° from [10−1] and 1500 normal to the ac plane, with a harmonic mean of 5.10. Their density-of-states mass, with all bands and valleys, is 7.07 mₑ. At the edge's own wavevector, the next band lies 0.45 eV lower. Among the states within 0.1 eV of the edge, that vertical distance falls to about 0.32 eV.", "The remaining notes are on the crystal's structure and ground state.", "Its volume ends 5% smaller than in the measured structure from which it began. The calculation leaves out thermal and zero-point expansion.", "In our tests on crystals of molecules, so narrow a gap in r²SCAN+rVV10 was typically 25 to 40% narrower than HSE06's, which may itself be too narrow."], "on_the_method": {"known_error": "We have no test on crystals of molecules or on bands as narrow as its electrons' and holes', whose masses depend strongly on the functional, and whose real carriers often hop as small polarons."}}, "run_times": {"this_property": ["r²SCAN+rVV10 single point with band energies, 4 runs (40 atoms, 36 k-points): from 9 s (bands at 82 k-points) to 18 s (bands at 320 k-points) on 16 vCPUs, summing to 55 s.", "BoltzTraP2, band interpolation and Boltzmann transport (40 atoms, 3 bands, 336 irreducible k-points): 3 s on 4 vCPUs (AMD EPYC).", "Together these used 15 vCPU-minutes."]}}